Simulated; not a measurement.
{"formula": "Sr2CrN3", "space_group": "P-1", "property": "Bader charges", "method": {"name": "r²SCAN, with Bader's analysis of the density", "program": "our DFT code", "known_error": "In our tests on over 100 crystals, our DFT code's and VASP's mean charges of an element differed by 0.01 e in the median, and by about 0.3 e at most, in perchlorates, where our DFT code's match a calculation with all the electrons."}, "notes": ["Sites are numbered by element in the order of the structure's list, and are given only where an element's atoms differ by 0.05 e or more.", "A Bader charge is not an oxidation state: in a salt it's usually smaller, and in an alloy it also counts how the atoms share the space.", "Our own script averages the atoms' charges, and gives any maximum of the density on a bond between two like atoms of a non-metal or metalloid to those atoms."], "structure": {"cell": {"a": 5.717, "b": 5.952, "c": 6.644, "alpha": 72.94, "beta": 67.99, "gamma": 64.38}, "sites": [["Sr", "2i", 0.084, 0.1851, 0.1699], ["Sr", "2i", 0.3417, 0.557, 0.3031], ["Cr", "2i", 0.3617, 0.0575, 0.6819], ["N", "2i", 0.1327, 0.3541, 0.7372], ["N", "2i", 0.3089, 0.9162, 0.4923], ["N", "2i", 0.4004, 0.8377, 0.909]], "relaxed_in": "r²SCAN", "starting_structure": "a measured one from the Crystallography Open Database"}, "values": {"mean_charges_e": {"Sr": 1.5, "Cr": 1.58, "N": -1.53}, "charges_of_unlike_sites_e": {"N1": -1.58, "N2": -1.52, "N3": -1.49}, "mean_basin_volumes_Å3": {"Sr": 17.3, "Cr": 8.3, "N": 16.8}}, "ground_state": {"method": "r²SCAN", "program": "our DFT code", "energy_above_hull_meV_per_atom": 0, "magnetic_order": "none"}, "notes_on_the_results": {"notes": ["The remaining notes are on the crystal's structure and ground state.", "At its size, the gap in r²SCAN is typically 20 to 40% too narrow, by our tests, and can be under half the real one."]}, "run_times": {"this_property": ["Our DFT code, r²SCAN single point with Bader charges (12 atoms, 210 k-points): 6 s on 16 vCPUs (AMD EPYC)."]}}